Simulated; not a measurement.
{"formula": "V12AuGa3", "space_group": "Pmmm", "property": "magnetic ground state among collinear orders", "method": {"name": "r²SCAN", "program": "dft", "known_error": "On metals of V to Ni other than oxides and halides in our tests, it told rightly whether a magnet has a net moment or is an antiferromagnet in 82 of 96, made strong magnets' net moments 14% too large on average, and gave moments to 13 of 22 that have no magnetic order. Its competing phases and elements may have used any of our builds. Put on one zero, their energies agreed within 0.13 meV per atom in nine of ten, but about one magnetic run in fifty ended in another state."}, "notes": ["The moments are spins alone, and a site's is that within a sphere whose radius is about 0.4 of its atom's shortest bond.", "A label such as V1 counts that element's sites, in the structure's order.", "The values with spin–orbit coupling rest on a further run, with no atom moved and the spins started along c. All the others leave it out.", "Plain r²SCAN's moments in the antiferromagnetic metals that we tested were about right where the measured ones are large, but 1 to 2 μB too high where those are about 2 μB or less. Plain r²SCAN also gives moments, small or large, to many metals that have no magnetic order."], "caution": "Some of these results are doubtful; see the notes after them.", "values": {"magnetic_order": "antiferromagnetic", "kind_of_order_is_decided_in_this_method": true, "net_moment_μB_per_formula_unit": 0.0, "site_moments_μB": {"V1": [1.07, -1.07], "V2": [1.1, -1.1], "V3": [1.08, -1.08], "V4": [1.11, -1.11], "V5": [1.06, -1.06, 0.9, -0.9]}, "with_spin_orbit": {"sizes_of_spin_moments_μB": {"V": {"from": 0.9, "to": 1.1}}}, "without_it_on_the_same_k_points": {"sizes_of_spin_moments_μB": {"V": {"from": 0.9, "to": 1.11}}}, "list_of_orders": [{"order": "spins opposed in all of the V3–V4 pairs at 2.36 Å, all of the V1–V1 pairs at 2.36 Å, all of the V5–V5 pairs at 2.38 Å, all at 2.42 Å, all of the V1–V2 pairs at 4.77 Å and all of the V3–V3 pairs at 4.79 Å", "energy_meV_per_magnetic_atom": -21}, {"order": "spins opposed in all of the V3–V4 pairs at 2.36 Å, all of the V1–V1 pairs at 2.36 Å, all of the V5–V5 pairs at 2.38 Å, none at 2.42 Å, all of the V1–V2 pairs at 4.77 Å and half of the V3–V3 pairs at 4.79 Å (0.6 to 1.0 μB on V)", "energy_meV_per_magnetic_atom": -21}, {"order": "spins opposed in all of the V3–V4 pairs at 2.36 Å, all of the V1–V1 pairs at 2.36 Å, all of the V5–V5 pairs at 2.38 Å, none at 2.42 Å, none of the V1–V2 pairs at 4.77 Å and half of the V3–V3 pairs at 4.79 Å", "energy_meV_per_magnetic_atom": -20}, {"order": "the ground state's order (spins opposed in all of the V3–V4 pairs at 2.36 Å, all of the V1–V1 pairs at 2.36 Å, all of the V5–V5 pairs at 2.38 Å, all at 2.42 Å, all of the V1–V2 pairs at 4.77 Å and none of the V3–V3 pairs at 4.79 Å)", "energy_meV_per_magnetic_atom": -17.3}, {"order": "parallel spins (0.4 to 0.7 μB on only 5/6 of the V)", "energy_meV_per_magnetic_atom": 0}]}, "structure": {"cell": {"a": 4.821, "b": 4.816, "c": 9.654}, "sites": [["V", "2i", 0.248, 0, 0], ["V", "2j", 0.2502, 0, 0.5], ["V", "2r", 0, 0.5, 0.1248], ["V", "2r", 0, 0.5, 0.3733], ["V", "4v", 0.5, 0.2496, 0.2528], ["Au", "1f", 0.5, 0.5, 0], ["Ga", "1h", 0.5, 0.5, 0.5], ["Ga", "2q", 0, 0, 0.2505]], "relaxed_in": "r²SCAN", "starting_structure": "a calculated one from the Alexandria database"}, "ground_state": {"method": "r²SCAN", "program": "dft", "energy_above_hull_meV_per_atom": 20}, "notes_on_the_results": {"notes": ["By their coarse meshes of k-points, the list's energies can be several meV off.", "Spins are opposed in all of the V1–V1 pairs at 2.39 Å and in all of the V3–V4 pairs at 2.40 Å.", "This is the lowest state found from 57 collinear starts. The list's distances and energies, per V, are from rougher runs with fewer k-points, on the structure relaxed from parallel spins. With the two compared states relaxed and with the full k-points, this state lies 28 meV per V below parallel spins. The order that is lowest in the list ends 1.0 meV per V above this one. The list leaves out further states, from −15.2 up.", "In its magnetic order, a distortion shifts atoms by up to 0.08 Å, which is averaged out in the structure that is given."]}}